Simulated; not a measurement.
{"formula": "Ag2SnSbSe4", "space_group": "I4/mmm", "property": "relaxed structure and formation energy", "method": {"name": "r²SCAN+rVV10", "program": "dft"}, "notes": ["DFT took every step of the relaxation. No distortion of lower symmetry was looked for, except any that an order of spins or orbitals brings, so the crystal may be unstable against one.", "The values with spin–orbit coupling rest on a further run, with no atom moved. All the others leave it out.", "The hull is built from a list of measured and predicted phases of these elements, in the same method. Most of those were relaxed by a learned potential and then loosely by DFT, which in a few left the potential's cell as it was.", "In our tests the cohesive energies of 22 transition metals missed by 0.4 eV per atom on average, and a compound carries its elements' errors in proportion.", "The states at the Fermi level are averaged over about 0.1 eV.", "A label such as Se1 counts that element's sites, in the structure's order.", "Our list of phases has no other structure of this formula, so none was compared."], "caution": "Some of these results are doubtful; see the notes after them.", "structure": {"cell": {"a": 5.713, "c": 11.324}, "sites": [["Ag", "4d", 0, 0.5, 0.25], ["Sn", "2a", 0, 0, 0], ["Sb", "2b", 0, 0, 0.5], ["Se", "4c", 0, 0.5, 0], ["Se", "4e", 0, 0, 0.2525]], "relaxed_in": "r²SCAN+rVV10", "before_relaxation": {"source": "a calculated one from the Alexandria database", "space_group": "Pmn2_1", "cell": {"a": 9.715, "b": 6.923, "c": 7.163}, "sites": [["Ag", "4b", 0.2473, 0.185, 0], ["Sn", "2a", 0, 0.323, 0.4992], ["Sb", "2a", 0, 0.7058, 0.0065], ["Se", "2a", 0, 0.3375, 0.111], ["Se", "2a", 0, 0.6893, 0.6146], ["Se", "4b", 0.2417, 0.1827, 0.6273]]}}, "values": {"formation_energy_eV_per_atom": -0.227, "energy_above_hull_meV_per_atom": 67, "cohesive_energy_eV_per_atom": 3.15, "band_gap_eV": 0.0, "states_at_fermi_level_per_eV_per_atom": 0.4, "unenhanced_sommerfeld_coefficient_mJ_per_K2_per_mol_of_atoms": 0.95, "density_g_per_cm3": 6.94, "volume_Å3_per_atom": 23.1, "magnetic_order": "none", "formation_energy_with_spin_orbit_eV_per_atom": -0.223, "band_gap_with_spin_orbit_eV": 0.0, "states_at_fermi_level_with_spin_orbit_per_eV_per_atom": 0.4, "dimensions_of_bonding": 3, "is_polar": false, "nearest_neighbours_Å": {"Sb–Se": 2.8, "Ag–Se": 2.83, "Sn–Se": 2.86}, "neighbours": {"Ag": "6 Se (2 at 2.83 and 4 at 2.86 Å) [AgSe₆ octahedron]", "Sn": "6 Se at 2.86 Å [SnSe₆ octahedron]", "Sb": "6 Se (2 at 2.80 and 4 at 2.86 Å) [SbSe₆ octahedron]", "Se1": "2 Ag at 2.83 Å, 2 Sn at 2.86 Å and 2 Sb at 2.86 Å", "Se2": "1 Sb at 2.80 Å, 4 Ag at 2.86 Å and 1 Sn at 2.86 Å"}, "lowest_mixture_of_other_formulas": [{"formula": "AgSbSe2", "space_group": "C2/c", "share_of_atoms": 0.5, "formation_energy_eV_per_atom": -0.231, "structure_is_by_analogy": true}, {"formula": "AgSnSe2", "space_group": "R-3m", "share_of_atoms": 0.5, "formation_energy_eV_per_atom": -0.357, "structure_is_from": "the Materials Project"}], "energy_above_that_mixture_meV_per_atom": 67}, "notes_on_the_results": {"notes": ["The crystal's relaxation began in space group Pmn2_1 with 16 atoms in the primitive cell, and ended within 0.03 Å of the higher symmetry of space group I4/mmm.", "Through its 6 Se, Ag shares edges with 4 Ag, 4 Sn and 4 Sb, and corners with 6 Ag (Ag–Se–Ag 179 to 180°). Through its 6 Se, Sn shares edges with 8 Ag and 4 Sb, and corners with 4 Sn (Sn–Se–Sn 180°) and 2 Sb. Through its 6 Se, Sb shares edges with 8 Ag and 4 Sn, and corners with 2 Sn and 4 Sb (Sb–Se–Sb 180°).", "Started from a learned potential's guess instead, DFT relaxes the crystal into another form, which isn't clearly lower.", "The formation energy is relative to fcc Ag, grey Sn, rhombohedral Sb and trigonal Se.", "No lower state came from starting with parallel or opposed spins."], "on_the_method": {"known_error": "On compounds with a large volume per atom in our tests, it missed measured formation enthalpies by 0.06 eV per atom and volumes by 1.7% on average. Its competing phases and elements may have used any of our builds. Put on one zero, their energies agreed within 0.13 meV per atom in nine of ten, but about one magnetic run in fifty ended in another state."}}, "run_times": {"relaxation_and_ground_state": ["The learned potential PET-MAD, first guess at the structure, which DFT may not use (16 atoms): 12 s on 4 vCPUs (AMD EPYC).", "r²SCAN+rVV10 single point, 12 runs: from 8 s (8 atoms, 200 k-points, light settings) to 49 s (16 atoms, 24 k-points, spin-polarised) on 4 vCPUs (AMD EPYC), summing to 4.0 min.", "r²SCAN+rVV10 single point, 16 runs: from 8 s (16 atoms, 100 k-points, spin-polarised, light settings) to 34 s (32 atoms, 54 k-points, spin-polarised, light settings) on 16 vCPUs (AMD EPYC), summing to 5.0 min.", "r²SCAN+rVV10 relaxation, 6 runs: from 9 s (8 atoms, 200 k-points, 4 steps) to 36 s (16 atoms, 216 k-points, 4 steps) on 16 vCPUs (AMD EPYC), summing to 2.5 min.", "r²SCAN+rVV10 single point with band energies (8 atoms, 245 k-points, bands at 105 k-points): 10 s on 16 vCPUs (AMD EPYC).", "r²SCAN+rVV10 single point with density of states (8 atoms, 5×5×5 k-mesh, 10×10×10 k-mesh for the density of states): 9 s on 16 vCPUs (AMD EPYC).", "r²SCAN+rVV10+SOC single point with density of states (8 atoms, 5×5×5 k-mesh, 10×10×10 k-mesh for the density of states): 16 s on 16 vCPUs (AMD EPYC).", "Together these used 2.5 vCPU-hours."]}}